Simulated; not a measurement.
{"formula": "CaPd6In5", "space_group": "Cmmm", "property": "Bader charges", "method": {"name": "r²SCAN, with Bader's analysis of the density", "program": "our DFT code", "known_error": "In our tests on over 100 crystals, our DFT code's and VASP's mean charges of an element differed by 0.01 e in the median, and by about 0.3 e at most, in perchlorates, where our DFT code's match a calculation with all the electrons."}, "notes": ["Sites are numbered by element in the order of the structure's list, and are given only where an element's atoms differ by 0.05 e or more.", "A Bader charge is not an oxidation state: in a salt it's usually smaller, and in an alloy it also counts how the atoms share the space.", "Our own script averages the atoms' charges, and gives any maximum of the density on a bond between two like atoms of a non-metal or metalloid to those atoms.", "Electrons between the atoms, as in an electride, count as an atom's unless the density has a maximum there."], "values": {"mean_charges_e": {"Ca": 1.34, "Pd": -0.68, "In": 0.54}, "charges_of_unlike_sites_e": {"Pd1": -0.74, "Pd2": -0.65, "In1": 0.49, "In2": 0.45, "In3": 0.66}, "mean_basin_volumes_Å3": {"Ca": 12.0, "Pd": 19.7, "In": 17.1}}, "structure": {"cell": {"a": 4.67, "b": 14.011, "c": 6.59}, "sites": [["Ca", "2a", 0, 0, 0], ["Pd", "4l", 0, 0.5, 0.2659], ["Pd", "8n", 0, 0.1747, 0.2579], ["In", "2d", 0, 0, 0.5], ["In", "4i", 0, 0.3363, 0], ["In", "4j", 0, 0.3367, 0.5]], "relaxed_in": "r²SCAN", "starting_structure": "a calculated one from the Alexandria database"}, "ground_state": {"method": "r²SCAN", "program": "our DFT code", "energy_above_hull_meV_per_atom": 21, "magnetic_order": "none"}, "repeats": [{"of": "Bader's analysis", "report": ["The program critic2 divided VASP's r²SCAN density of our DFT code's structure among the atoms by Bader's method.", "Bader charges, in e, as each element's mean: Ca +1.33, Pd −0.67 and In +0.54.", "Where an element's atoms differ, their charges by site are: Pd1 −0.73, Pd2 −0.64, In1 +0.49, In2 +0.45 and In3 +0.65."]}], "run_times": {"this_property": ["Our DFT code, r²SCAN single point with Bader charges (12 atoms, 432 k-points): 17 s on 16 vCPUs (AMD EPYC)."]}}